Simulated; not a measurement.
{"formula": "Sr2Ni4AlGe3", "space_group": "P-4m2", "property": "plasma frequency and Fermi velocity", "method": {"name": "r²SCAN", "program": "The DFT code and BoltzTraP2 26.3.1", "known_error": "In our tests on 28 metals, its plasma frequencies missed the measured ones by 13% in the median and were mostly too high, most of all in the magnets Fe and FeSn, at 1.7 and 2.6 times the measured."}, "notes": ["BoltzTraP2 interpolated the bands from 126 irreducible k-points. The sums over the Fermi surface are at 300 K, without spin–orbit coupling. The plasma frequency is Drude's, unscreened. All electrons are taken to have one mean free path λ, which isn't calculated. Correlations that make electrons heavier are left out."], "values": {"plasma_frequency_eV": 4.19, "rms_fermi_velocity_1e5_m_per_s": 4.21, "resistivity_times_mean_free_path_1e-16_ohm_m2": 12.3, "lowest_plasma_frequency_eV": 3.07, "highest_plasma_frequency_eV": 4.64, "resistivity_times_mean_free_path_along_best_axis_1e-16_ohm_m2": 9.84, "resistivity_times_mean_free_path_along_worst_axis_1e-16_ohm_m2": 24.9}, "structure": {"cell": {"a": 4.154, "c": 10.017}, "sites": [["Sr", "2g", 0, 0.5, 0.246], ["Ni", "1a", 0, 0, 0], ["Ni", "1b", 0.5, 0.5, 0], ["Ni", "2g", 0, 0.5, 0.629], ["Al", "1c", 0.5, 0.5, 0.5], ["Ge", "1d", 0, 0, 0.5], ["Ge", "2g", 0, 0.5, 0.8808]], "relaxed_in": "r²SCAN", "starting_structure": "a calculated one from the Alexandria database"}, "ground_state": {"method": "r²SCAN", "program": "dft", "energy_above_hull_meV_per_atom": 91, "magnetic_order": "none"}, "notes_on_the_results": {"notes": ["The plasma frequency is 4.64 eV in the ab plane and 3.07 along c, with a root mean square of 4.19. On their own k-mesh, these sums have 0.65 states per eV and atom at the Fermi level.", "The resistivity times λ is 9.84 × 10⁻¹⁶ Ω m² in the ab plane and 24.9 along c, with a harmonic mean of 12.3."]}, "run_times": {"this_property": ["r²SCAN single point with band energies (10 atoms, 256 k-points, bands at 56 k-points): 31 s on 4 vCPUs (Intel Xeon).", "r²SCAN single point with band energies, 2 runs (10 atoms, 256 k-points): 14 s (bands at 126 k-points) and 30 s (bands at 320 k-points) on 16 vCPUs (AMD EPYC).", "BoltzTraP2, band interpolation and Boltzmann transport, 2 runs (10 atoms, 8 bands): 4 s (126 irreducible k-points) and 5 s (56 irreducible k-points) on 4 vCPUs (AMD EPYC).", "Together these used 14 vCPU-minutes."]}}